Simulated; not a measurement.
{"formula": "TlCaMnCl5", "space_group": "C2/c", "property": "altermagnetism and spin splitting", "method": {"name": "r²SCAN+U+rVV10 (U = 1.7 eV on Mn)", "program": "dft", "known_error": "Its classing of a given order agreed with a second analysis for all 137 antiferromagnets in our tests, so it is as sure as the calculated order and structure."}, "notes": ["These values belong to the calculated collinear order, which may well not be the real one, and another order would have others.", "The values leave out spin–orbit coupling.", "The remaining notes are on the crystal's structure and ground state.", "In our tests on five chlorides and bromides, the gap in r²SCAN with a U was up to 1.5 eV too narrow.", "With spin–orbit coupling a gap in r²SCAN+U+rVV10 is usually too narrow, so it needn't be nearer the real one than the gap without.", "r²SCAN+U+rVV10 can choose the wrong magnetic order, or give one to a crystal that really has none."], "caution": "The crystal's structure or ground state is in some doubt; see the notes after the results.", "structure": {"cell": {"a": 8.756, "b": 11.974, "c": 9.573, "beta": 111.59}, "sites": [["Tl", "4e", 0, 0.3448, 0.25], ["Ca", "4a", 0, 0, 0], ["Mn", "4e", 0, 0.6803, 0.25], ["Cl", "4e", 0, 0.091, 0.25], ["Cl", "8f", 0.1217, 0.2066, 0.6163], ["Cl", "8f", 0.1817, 0.4307, 0.9482]], "relaxed_in": "r²SCAN+U+rVV10 (U = 1.7 eV on Mn)", "starting_structure": "a calculated one from the Alexandria database"}, "values": {"is_altermagnet": false, "largest_spin_moment_within_a_sphere_μB": 4.35}, "ground_state": {"method": "r²SCAN+U+rVV10", "program": "dft", "energy_above_hull_meV_per_atom": 63, "magnetic_order": "antiferromagnetic", "kind_of_order_is_decided_in_this_method": false}, "notes_on_the_results": {"notes": ["In the calculated order, spins are opposed in all of the Mn–Mn pairs at 5.43 Å and in all at 6.45 Å. The real crystal's pattern can be another.", "It isn't an altermagnet, since an inversion takes one spin's atoms to the other's, which makes the two spins' bands the same at every k-point. None of the orders that were searched is one.", "The remaining notes are on the crystal's structure and ground state.", "The magnetic order is undecided, since the lowest states are too close to rank with confidence.", "The gap depends on the order: in r²SCAN+U+rVV10 and on the same k-points, another state, with a net moment of 5.0 μB per formula unit, has a gap that is 0.05 eV narrower."]}}